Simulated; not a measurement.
{"formula": "FeOF", "space_group": "P4_2/m", "property": "magnetic ground state among collinear orders", "method": {"name": "r²SCAN+U (U = 2.5 eV on Fe)", "program": "dft", "known_error": "On oxides and halides with a U in our tests, it told rightly whether a magnet has a net moment or is an antiferromagnet in 158 of 184, missed measured ordered moments by 0.3 μB on average, and gave an order to 10 of 11 that really have none. Its competing phases and elements may have used one too. Put on one zero, their energies agreed within 0.13 meV per atom in nine of ten, but about one magnetic run in fifty ended in another state."}, "notes": ["The moments are spins alone, and a site's is that within a sphere whose radius is about 0.4 of its atom's shortest bond.", "In our tests on oxides, the gap in r²SCAN with a U missed measured ones by 0.5 eV on average, and was about as often too wide as too narrow."], "caution": "Some of these results are doubtful; see the notes after them.", "structure": {"cell": {"a": 6.567, "c": 3.038}, "sites": [["Fe", "4j", 0.2267, 0.2371, 0], ["O", "4j", 0.2596, 0.9515, 0], ["F", "4j", 0.2638, 0.5537, 0]], "relaxed_in": "r²SCAN+U (U = 2.5 eV on Fe)", "starting_structure": "a calculated one from the Materials Project"}, "values": {"magnetic_order": "antiferromagnetic", "kind_of_order_is_decided_in_this_method": true, "net_moment_μB_per_formula_unit": 0.0, "site_moments_μB": {"Fe": [3.88, -3.88], "O": [0.12, -0.12], "F": [0.04, -0.04]}, "list_of_orders": [{"order": "the ground state's order (spins opposed in none of the Fe–Fe pairs at 3.07 Å, all at 3.44 Å, all at 3.84 Å and none at 4.50 Å)", "energy_meV_per_magnetic_atom": -198}, {"order": "spins opposed in none of the Fe–Fe pairs at 3.07 Å, all at 3.44 Å, half at 3.84 Å and half at 4.50 Å", "energy_meV_per_magnetic_atom": -189}, {"order": "spins opposed in none of the Fe–Fe pairs at 3.07 Å, all at 3.44 Å, none at 3.84 Å and all at 4.50 Å", "energy_meV_per_magnetic_atom": -180}, {"order": "spins opposed in all of the Fe–Fe pairs at 3.07 Å, half at 3.44 Å, half at 3.84 Å and all at 4.50 Å", "energy_meV_per_magnetic_atom": -162}, {"order": "parallel spins", "energy_meV_per_magnetic_atom": 0}]}, "ground_state": {"method": "r²SCAN+U", "program": "dft", "energy_above_hull_meV_per_atom": 2}, "notes_on_the_results": {"notes": ["By their coarse meshes of k-points, the list's energies can be several meV off.", "Spins are parallel out to 3.04 Å, and opposed in all of the Fe–Fe pairs at 3.40 Å and in all at 3.84 Å. The spins form alternating (110) layers, 2.3 Å apart.", "This is the lowest state found from 13 collinear starts. The list's distances and energies, per Fe, are from rougher runs with fewer k-points, on the structure relaxed from parallel spins. With the two compared states relaxed and with the full k-points, this state lies 213 meV per Fe below parallel spins. The list leaves out further states, from −161 up."]}}